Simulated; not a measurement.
{"formula": "PbO", "space_group": "Aem2", "property": "effective masses", "method": {"name": "r²SCAN+rVV10 without spin–orbit coupling or phonons, as the bare bands' conductivity masses, averaged over each edge's carriers at 300 K", "program": "The DFT code and BoltzTraP2 26.3.1", "known_error": "Without spin–orbit coupling, masses in compounds of Tl, Pb, Bi, Po or At can be far off, and in our tests on two lead chalcogenides were about four times the measured ones or more."}, "notes": ["The layers lie in the bc plane.", "A carrier's mass is the harmonic mean over directions.", "The distance to the next band is the least at one k-point, among the states within 0.1 eV of the edge.", "Spin–orbit coupling on its heavy atoms can change the masses markedly.", "Coordinates of k are in the reciprocal axes of the conventional cell.", "The remaining notes are on the crystal's structure and ground state.", "The gap in r²SCAN+rVV10 is typically 20 to 30% too narrow, by our tests.", "With spin–orbit coupling a gap in r²SCAN+rVV10 is usually too narrow, so it needn't be nearer the real one than the gap without."], "caution": "The crystal's structure or ground state is in some doubt; see the notes after the results.", "values": {"electron_mass_mₑ": 0.32, "electron_masses_by_direction_mₑ": {"along b": 0.26, "along c": 0.28, "along a": 0.51}, "electron_mass_within_layers_mₑ": 0.27, "electron_density_of_states_mass_mₑ": 0.86, "effective_density_of_conduction_states_at_300_K_per_cm3": 2e+19, "conduction_bottom_at": "near k = (0.5, 0.39, 0.39)", "distance_to_the_next_conduction_band_eV": 1.11, "hole_mass_mₑ": 1.8, "hole_masses_by_direction_mₑ": {"along a": 1.2, "along b": 2.2, "along c": 2.4}, "hole_mass_within_layers_mₑ": 2.3, "hole_density_of_states_mass_mₑ": 1.8, "effective_density_of_valence_states_at_300_K_per_cm3": 6.2e+19, "valence_top_at": "Γ", "distance_to_the_next_valence_band_eV": 1.11}, "structure": {"cell": {"a": 6.057, "b": 4.871, "c": 5.07}, "sites": [["Pb", "4c", 0.229, 0.25, 0], ["O", "4c", 0.1344, 0.25, 0.4441]], "relaxed_in": "r²SCAN+rVV10", "starting_structure": "a calculated one from the Open Quantum Materials Database"}, "ground_state": {"method": "r²SCAN+rVV10", "program": "dft", "energy_above_hull_meV_per_atom": 36, "magnetic_order": "none"}, "notes_on_the_results": {"notes": ["The remaining notes are on the crystal's structure and ground state.", "The crystal's relaxation began in space group C2 with 4 atoms in the primitive cell, and ended within 0.03 Å of the higher symmetry of space group Aem2.", "The crystal lies 36 meV per atom above another structure of this formula, a measured one (COD 9012701) in space group P4/nmm."]}, "run_times": {"this_property": ["r²SCAN+rVV10 single point with band energies, 6 runs (4 atoms, 128 k-points): from 6 s (bands at 1 k-point) to 13 s (bands at 320 k-points) on 4 vCPUs (AMD EPYC), summing to 62 s.", "BoltzTraP2, band interpolation and Boltzmann transport (4 atoms, 3 bands, 705 irreducible k-points): 13 s on 4 vCPUs (AMD EPYC).", "Together these used 5.0 vCPU-minutes."]}}